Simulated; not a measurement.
{"formula": "C8H16Au2N8Zn", "space_group": "C2/m", "property": "Seebeck coefficient against doping and temperature", "of": {"carriers": "electrons"}, "method": {"name": "Boltzmann equation at a constant relaxation time, on r²SCAN's bands with spin–orbit coupling and without rVV10", "program": "The DFT code and BoltzTraP2 26.3.1", "known_error": "In our only tests with gaps over 1 eV in r²SCAN, on three oxides and TiCoSb, whose gaps reach 2.2 eV, it fell short of all 14 measured coefficients, typically by a third."}, "notes": ["Each mass is that of one parabolic band with as many electrons and the same conductivity or Seebeck coefficient.", "While one sign of carrier conducts, the coefficient depends on how the relaxation time changes with energy, and not on its length. The second set of values has scattering in proportion to the density of states, which in doped crystals missed measurements by more, nearly always falling short, and sometimes had the wrong sign.", "The highest power factor is sought among the dopings of 10¹⁷ to 10²¹ per cm³ that give the coefficient the carriers' own sign, and leave the Fermi level within 0.5 eV of the gap.", "Doping only moves the Fermi level in the static crystal's bands, which is crude at 10²¹ per cm³. Phonon drag and polarons are left out, and whether the crystal can be so doped or so heated isn't calculated.", "The remaining notes are on the crystal's structure and ground state.", "The gap in r²SCAN+rVV10 is typically 20 to 30% too narrow, by our tests.", "With spin–orbit coupling a gap in r²SCAN+rVV10 is usually too narrow, so it needn't be nearer the real one than the gap without."], "caution": "Some of these results are doubtful; see the notes after them.", "structure": {"cell": {"a": 10.383, "b": 13.021, "c": 6.194, "beta": 121.41}, "sites": [["Zn", "2a", 0, 0, 0], ["Au", "2b", 0, 0.5, 0], ["Au", "2d", 0, 0.5, 0.5], ["C", "4h", 0, 0.3479, 0.5], ["C", "4i", 0.2842, 0, 0.8949], ["C", "8j", 0.0847, 0.2156, 0.0929], ["N", "4h", 0, 0.2587, 0.5], ["N", "4i", 0.1615, 0, 0.8541], ["N", "8j", 0.1234, 0.1226, 0.2502], ["H", "8j", 0.0913, 0.1328, 0.3788], ["H", "8j", 0.119, 0.2859, 0.206], ["H", "8j", 0.1433, 0.2122, -0.0107], ["H", "8j", 0.2368, 0.1114, 0.3484]], "relaxed_in": "r²SCAN+rVV10", "starting_structure": "a measured one from the Crystallography Open Database"}, "values": {"net_doping_per_cm3": [1e+18, 1e+19, 1e+20, 1e+21], "seebeck_coefficient_microvolt_per_K": {"300 K": [-548, -351, -170, -16], "600 K": [-624, -426, -230, -34], "900 K": [-654, -455, -256, -50]}, "seebeck_coefficient_with_scattering_by_density_of_states_microvolt_per_K": {"300 K": [-488, -294, -130, -31], "600 K": [-607, -410, -226, -55], "900 K": [-661, -463, -269, -71]}, "seebeck_coefficient_by_axis_microvolt_per_K": {"best conducting": {"300 K": [-551, -355, -173, -16], "600 K": [-627, -429, -232, -35], "900 K": [-656, -458, -259, -50]}, "second": {"300 K": [-498, -301, -112, 16], "600 K": [-556, -358, -159, 20], "900 K": [-584, -386, -185, 10]}, "third": {"300 K": [-526, -329, -140, 15], "600 K": [-578, -380, -180, 17], "900 K": [-601, -402, -201, 4]}}, "conductivity_over_relaxation_time_1e18_per_ohm_m_s": {"300 K": [0.062, 0.62, 6.0, 49], "600 K": [0.058, 0.58, 5.7, 47], "900 K": [0.055, 0.55, 5.4, 45]}, "conductivity_over_relaxation_time_by_axis_1e18_per_ohm_m_s": {"best conducting": {"300 K": [0.17, 1.7, 17, 140], "600 K": [0.17, 1.7, 16, 140], "900 K": [0.16, 1.6, 16, 140]}, "second": {"300 K": [0.0098, 0.095, 0.74, 0.95], "600 K": [0.0056, 0.055, 0.47, 0.98], "900 K": [0.0038, 0.038, 0.33, 0.97]}, "third": {"300 K": [0.0031, 0.03, 0.27, 0.51], "600 K": [0.0022, 0.021, 0.19, 0.53], "900 K": [0.0016, 0.016, 0.15, 0.52]}}, "undoped_seebeck_coefficient_microvolt_per_K": {"900 K": 9}, "undoped_seebeck_coefficient_with_scattering_by_density_of_states_microvolt_per_K": {"900 K": -29}, "undoped_seebeck_coefficient_by_axis_microvolt_per_K": {"best conducting": {"900 K": 26}, "second": {"900 K": -1037}, "third": {"900 K": -409}}, "undoped_conductivity_over_relaxation_time_1e18_per_ohm_m_s": {"900 K": 0.00011}, "undoped_conductivity_over_relaxation_time_by_axis_1e18_per_ohm_m_s": {"best conducting": {"900 K": 0.00033}, "second": {"900 K": 4.1e-06}, "third": {"900 K": 2.4e-06}}, "undoped_carriers_of_each_sign_per_cm3": {"900 K": 1000000000000000.0}, "fermi_level_above_the_conduction_band_bottom_eV": {"300 K": [-0.1, -0.04, 0.04, 0.27], "600 K": [-0.25, -0.13, 0.0, 0.27], "900 K": [-0.42, -0.24, -0.05, 0.28]}, "conductivity_mass_in_electron_masses": {"300 K": [0.45, 0.45, 0.47, 0.58], "600 K": [0.49, 0.49, 0.5, 0.6], "900 K": [0.51, 0.52, 0.52, 0.62]}, "seebeck_mass_in_electron_masses": {"300 K": [1.5, 1.5, 1.6, 0.53], "600 K": [1.4, 1.4, 1.3, 0.57], "900 K": [1.2, 1.2, 1.1, 0.56]}, "highest_power_factor_over_relaxation_time_1e10_W_per_m_K2_s": {"300 K": 18, "600 K": 33, "900 K": 41}, "doping_at_that_power_factor_per_cm3": {"300 K": 1e+20, "600 K": 2e+20, "900 K": 2e+20}, "seebeck_coefficient_at_that_power_factor_microvolt_per_K": {"300 K": -143, "600 K": -175, "900 K": -183}, "gap_of_these_bands_eV": 1.95}, "ground_state": {"method": "r²SCAN+rVV10", "program": "dft", "energy_above_hull_meV_per_atom": 156, "magnetic_order": "none"}, "notes_on_the_results": {"notes": ["The bands have a gap of 1.95 eV, against a gap of 2.12 eV without spin–orbit coupling.", "Within 0.3 eV of their bottom, the conduction bands have minima at Γ (one valley).", "The sums count the calculated bands' states within 1.2 eV of the band edges, with BoltzTraP2's limit on the Fermi function's argument (fd._FD_XMAX) set to 60. For the second set, our script finds the mean squared velocity at each energy in bins of 0.005 meV, on up to eight randomly shifted k-meshes.", "BoltzTraP2 interpolated the bands from 383 k-points that symmetry leaves distinct, and misses further points near the edges by about 1 meV. As a check, the sums were repeated with those further points in the interpolation, with other random shifts. That changes the given tables of Seebeck coefficients and conductivities by 1% or less, with a coefficient's size taken as at least 86 μV/K and at most 500.", "The undoped values hang on the gap, and the coefficient above all on the assumption that electrons and holes have the same relaxation time. At 900 K the two sets disagree even in its sign, so the bands alone don't settle it. At 900 K they hold only for a perfect crystal, since a real one's defects can outnumber so few carriers. At 300 and 600 K so few carriers cross the gap that they aren't given.", "The values without an axis are for grains of all orientations side by side. In so low a symmetry the axes are the conductivity's principal ones, which are found anew at each doping and temperature. It can conduct under 5% as well along the second and along the third as it does at best, so the coefficient there is of little use.", "The remaining notes are on the crystal's structure and ground state.", "Its volume ends 7% smaller than in the measured structure from which it began. The calculation leaves out thermal and zero-point expansion."]}, "run_times": {"this_property": ["r²SCAN single point (35 atoms, 24 k-points): 12 s on 4 vCPUs (AMD EPYC).", "r²SCAN single point (35 atoms, 120 k-points): 12 s on 16 vCPUs (AMD EPYC).", "r²SCAN single point with band energies (35 atoms, 24 k-points, bands at 81 k-points): 7 s on 16 vCPUs (AMD EPYC).", "r²SCAN single point with band energies (35 atoms, 24 k-points, bands at 5 k-points): 14 s on 4 vCPUs (AMD EPYC).", "r²SCAN+SOC single point with band energies, 3 runs (35 atoms, 24 k-points): from 28 s (bands at 39 k-points) to 1.8 min (bands at 264 k-points) on 16 vCPUs (AMD EPYC), summing to 3.2 min.", "BoltzTraP2, band interpolation and Boltzmann transport, 2 runs (35 atoms, 3 bands): 8 s (407 irreducible k-points) and 9 s (383 irreducible k-points) on 4 vCPUs (AMD EPYC).", "BoltzTraP2, band interpolation and search for valleys (35 atoms, 3 bands, 383 irreducible k-points): 3 s on 4 vCPUs (Intel Xeon).", "Together these used 59 vCPU-minutes."]}}